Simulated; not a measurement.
{"material": "amorphous Si₇₄Sr₂₆ oxide", "nominal_atomic_percent": {"O": 63.5, "Si": 27.01, "Sr": 9.49}, "how_its_cells_were_made": "The learned potential PET-MAD-S 1.6 cooled 6 melts of about 100 atoms (starting temperature 3600 to 4400 K) at 80 to 96 K/ps, with its pressure corrected to DFT's, to 45% of their starting temperature, and then to 300 K in a few ps. VASP, in r²SCAN+rVV10 without spin, then relaxed each glass's atoms and volume at 0 K. Springs kept the hot anions from pairing. So fast a quench leaves more disorder than a real glass has, and the composition may really crystallise or unmix.", "cells": 6, "density": {"method": "The volume that VASP's r²SCAN+rVV10 gave after the learned potential's quench.", "known_error": "It was 4% from the measured density (root mean square) in 45 oxide glasses and dense films.", "g_per_cm3": 2.97}, "thermal_conductivity": {"method": "Calculated by the harmonic theory of Allen and Feldman, in r²SCAN+rVV10 without spin, by our plane-wave PAW DFT code. That relaxed each cell's atoms again at its volume, to 0.003 eV/Å, and found its force constants by perturbation theory, at 500 eV and Γ. They were interpolated to 4×4×4 wavevectors, with the long-ranged forces of the Born charges. A mode's diffusivity sums its couplings to the others by the heat flux, and we gave that sum's delta function a Gaussian's standard deviation of 1.3 to 1.4 meV, which is four spacings of the lower half of the modes. The modes have Bose–Einstein statistics, and the structure is frozen at every temperature. Anharmonicity, the long free paths of sound waves, any electrons' heat and a film's interfaces are left out.", "known_error": "It usually reads low, and it failed its check on films. For about 55 bulk oxide glasses at room temperature, it gave a median 0.8 of the measured value, and 0.65 to 1.1 for eight in ten. About a quarter of those were measured as diffusivities, which we multiplied by our own heat capacities. For 19 oxide and nitride films the median was 0.8 too, but that range was 0.5 to 1.6, and it predicted the changes between one laboratory's films no better than assuming none. In–Zn and In–Ga–Zn oxides read 0.45 to 0.75, and no oxide of Hf or Zr could be checked. Other temperatures are nearly unchecked, and the cold values can be much lower still, as Si₃N₄'s was at 100 K.", "numerical_tests": "In tests on three to fourteen oxide cells each, other k-points, a higher cutoff or HSE06 moved the value at 300 K by under 2%. Twice the atoms moved Al₂O₃'s by 2%, and SiO₂'s by −1 ± 8%. VASP's force constants, with our own sum, agreed within 3% in two cells.", "cautions": ["Some of these results are doubtful; see the notes after them."], "at_300_k_w_per_m_k": 0.684, "its_standard_error_over_the_cells": 0.01, "by_cell_at_300_k_w_per_m_k": {"1": 0.662, "2": 0.742, "3": 0.67, "4": 0.7, "5": 0.664, "6": 0.666}, "thermal_diffusivity_at_300_k_mm2_per_s": 0.376, "by_temperature_w_per_m_k": {"100 K": 0.37, "150 K": 0.49, "200 K": 0.575, "250 K": 0.636, "300 K": 0.684, "400 K": 0.751, "500 K": 0.794, "600 K": 0.822}, "notes_on_the_results": {"cautions": ["In cell 4, some interpolated modes away from Γ are imaginary, and are left out."]}}, "minimum_thermal_conductivity": {"method": "Cahill and Pohl's formula, for comparison, with the speeds of sound from Voigt's averages of VASP's r²SCAN+rVV10 elastic constants. For those a learned potential proposed how the ions follow a strain.", "known_error": "For about 75 oxides and nitrides, the value at 300 K was a median 1.0 times the measured one, and 0.7 to 1.6 for eight in ten. Such cells' Young's moduli average about a fifth under the measured ones, so the speeds are probably a tenth low.", "longitudinal_and_transverse_speeds_km_per_s": [4.83, 2.79], "at_300_k_w_per_m_k": 0.88, "at_high_temperature_w_per_m_k": 0.97}, "thermodynamics": {"method": "Our harmonic sums over the same r²SCAN+rVV10 modes of our DFT code, at constant volume.", "known_error": "They weren't checked against measurements. They leave out anharmonicity, expansion, the glass transition and the configurational entropy.", "heat_capacity_j_per_g_k": {"100 K": 0.254, "150 K": 0.373, "200 K": 0.469, "250 K": 0.548, "300 K": 0.613, "400 K": 0.711, "500 K": 0.776, "600 K": 0.821}, "vibrational_entropy_at_300_k_j_per_k_and_mole_of_atoms": 17.0, "zero_point_energy_mev_per_atom": 93.1}, "vibrations": {"method": "Our sums over the same harmonic r²SCAN+rVV10 modes and Allen–Feldman diffusivities of our DFT code, with the cells pooled. A participation ratio is 1 where all atoms share a mode's energy equally.", "known_error": "They weren't checked against measurements. In four cells of various glasses, VASP's wavenumbers agreed within about 5 cm⁻¹ (root mean square). So small a cell describes the lowest band poorly, and overstates a localised mode's participation ratio.", "columns": ["per cent of the modes", "their mean diffusivity in mm²/s", "per cent of the conductivity at 300 K", "their mean participation ratio at Γ", "per cent of the infrared intensity at Γ, by the Born charges of every cell"], "by_wavenumber_per_cm": {"0 to 100": [9.3, 0.645, 24.7, 0.23, 0.7], "100 to 200": [15.0, 0.467, 27.9, 0.37, 2.6], "200 to 300": [12.0, 0.349, 15.5, 0.44, 2.6], "300 to 400": [12.2, 0.316, 12.7, 0.43, 4.2], "400 to 500": [11.9, 0.306, 10.4, 0.45, 10.9], "500 to 600": [5.0, 0.166, 2.1, 0.35, 3.0], "600 to 700": [4.6, 0.199, 1.8, 0.3, 3.1], "700 to 800": [6.1, 0.203, 1.9, 0.26, 5.8], "800 to 900": [3.2, 0.09, 0.4, 0.15, 4.7], "900 to 1000": [5.8, 0.106, 0.6, 0.13, 22.6], "1000 to 1100": [9.5, 0.214, 1.4, 0.23, 28.6], "1100 to 1200": [4.8, 0.273, 0.7, 0.15, 10.5], "1200 to 1300": [0.5, 0.09, 0.0, 0.03, 0.6]}}, "dielectric_response": {"method": "Perturbation theory in r²SCAN+rVV10 by our DFT code, on a shifted 2×2×2 mesh, with the ions' part from the harmonic modes at Γ. One soft mode can dominate that part in a cell, so these are medians over every cell.", "known_error": "These weren't themselves checked against measurements. In 356 oxide cells both constants were a median 2% above those of a method in VASP, whose static constant erred by about 25% against measured oxides. That one was 1.6 to 1.8 times too high for five of nine films with much La or Zr, and only 0.4 to 0.6 of the four highest measured constants, those of Nb₂O₅, SrTa₂O₆, LaLuO₃ and a bismuth borate.", "electronic_dielectric_constant": 2.44, "static_dielectric_constant": 6.66, "mean_born_charges_e": {"O": -1.69, "Si": 3.12, "Sr": 2.41}}, "run_times": ["r²SCAN+rVV10 relaxation, perturbation theory with a field and Allen–Feldman sums in our DFT code, 6 runs (99 to 101 atoms): 404 to 512 s each on 16 vCPUs (AMD EPYC)."]}